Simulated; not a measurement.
{"title": "C₂H₅* + H* → C₂H₆(g), at the two atoms of one dimer (In–C₂H₅ and P–H) on InP(001)-2×4 with mixed dimers", "sort": "recombinative desorption", "process": "epitaxy on InP from the vapour, or its doping, pretreatment or contamination", "equation": "C₂H₅* + H* → C₂H₆(g)", "surface": "InP(001)-2×4 with mixed dimers: one In–P dimer on a whole layer of paired In atoms. It is clean but for the reacting site. The site is the two atoms of one dimer (In and P), of which the first bears C₂H₅ and the second H. In the equation, * marks a group on the surface.", "series": [{"series": "recombinative desorption, as the reaction changes (crystal: InP; face: (001)-2×4 with mixed dimers; cover of the other sites: none; site: the two atoms of one dimer)", "what_changes": "the reaction", "here": "C₂H₅* + H* → C₂H₆(g), at the two atoms of one dimer (In–C₂H₅ and P–H)"}, {"series": "recombinative desorption, as the crystal changes (reaction: C₂H₅* + H* → C₂H₆(g); face: (001)-2×4 with mixed dimers; cover of the other sites: none; site: the two atoms of one dimer)", "what_changes": "the crystal", "here": "InP, at the two atoms of one dimer (In–C₂H₅ and P–H)"}, {"series": "recombinative desorption, as the face changes (reaction: C₂H₅* + H* → C₂H₆(g); crystal: InP; cover of the other sites: none)", "what_changes": "the face", "here": "(001)-2×4 with mixed dimers, at the two atoms of one dimer (In–C₂H₅ and P–H)"}], "method": {"slab": "The slab has 7 atomic layers, and was built at the bulk's r²SCAN+rVV10 lattice constants. Its lowest two layers are held, as is the underside's ending of H on three dangling bonds in four. The top's reconstruction and cover were chosen, and weren't tested against others. For this record DFT relaxed all but the 56 held atoms of the slab's 132 (In₅₀P₅₀C₂H₃₀), in a periodic cell of 16.65 by 16.65 Å at 90° (2.77 nm²) that is 27.5 Å high.", "dft": "Plane-wave PAW DFT in our DFT code, with a cutoff of 510 eV (around which the plane waves fade out), the single k-point (0.25, 0.25), Gaussian smearing of 0.02 eV and a dipole correction. Each gas is one molecule in a box, at the same cutoff. Structures were converged on r²SCAN+rVV10's own forces, to 0.03 eV/Å unless a doubt says otherwise, by our optimiser, in which a learned potential only chooses the next point. Each energy is then a single point with a search for lower electronic states, magnetic ones included. The values in HSE06-D3(BJ), rev-vdW-DF2, RPBE and ωB97M-V are such single points on r²SCAN+rVV10's structures, and not those methods' own minima or saddles. RPBE has no dispersion term, so can put a state that dispersion binds, as it does a large adsorbed molecule, far too high.", "search": "Paths were searched with the potential PET-MAD (PET-MAD-S 1.6, learned from r²SCAN without spin), with D3(BJ) added. From 1 choice of reacting atoms it relaxed 112 poses with the bonds half made, tried to climb from 16 of them to saddles, and drove the bonds from 10 other starts, and found 10 paths, repeats included. 2 of the lowest paths were then tried in DFT. The record gives one that runs downhill from the gas if there is one, and otherwise the lowest, preferring those without side reactions. Each saddle has a negative curvature in DFT, and was followed down on both sides. A lower path, or another reaction altogether, may exist.", "zero_point_terms": "They are harmonic, from the vibrations of 14 atoms at and around the reacting bonds, with all the others held. Each is for r²SCAN+rVV10's own states, and needn't suit a method whose value is between others.", "warnings": "The optimiser's points go through the program's interface for dynamics, which can warn of a trajectory's energy whenever the search jumps to an unrelated structure. A real change of electronic state at a given structure shows against its single point, and is then listed as a doubt."}, "known_errors": ["This sort of step missed our check against measurements. Against 6 measured barriers to the desorption of H₂ from Si, Ge and diamond, and of HCl and HBr from Ge, with zero-point terms added and the lowest of our mechanisms for each, r²SCAN+rVV10 was off by 0.33 eV on average (15% of their mean size), and too high in 4. On the same structures the error was 0.34 eV (15%) in HSE06-D3(BJ), 0.43 eV (19%) in rev-vdW-DF2, 0.49 eV (21%) in RPBE. Of 8 differences over 0.3 eV between those cases, r²SCAN+rVV10 had the right sign in 8, and was off by 0.63 eV (39%) on average. Most of the references rest on desorption peaks with an assumed prefactor, and are uncertain by about 15%. The largest misses, on diamond, are each for one mechanism. ", "In 94 random steps of this kind, a second search with two to four times the tries found a path more than 0.1 eV lower, or one with no barrier, in 6, where barriers averaged 1.0 eV. Six slower ones hadn't ended, and neither search can find a mechanism that wasn't among its routes.", "On our structures, mostly of non-metals, VASP's single points repeated 133 of r²SCAN+rVV10's barriers to 0.008 eV on average (1% of their mean size), and 159 reaction energies to 0.012 eV (1%). A finer k-mesh moved such values by under 0.01 eV on average (under 1%), and by 0.17 eV at most.", "Energies are electronic ones, extrapolated to no smearing, with no zero-point, thermal or entropy terms and no spin–orbit coupling. They hold for this slab and coverage, and the slab's size wasn't varied for this case."], "doubts": ["Some of these results are doubtful; see the notes after them."], "reacting_bonds": {"site_and_mechanism": "the two groups join and leave", "bonds_to_form": ["C126–H125"], "bonds_to_break": ["In2–C126", "P3–H125"]}, "outcome": "One saddle was found on the path.", "values": [{"quantity": "barrier", "definition": "The energy of the saddle less that of the surface before the step. The path itself starts 0.41 eV above the latter, and no barrier between those two was calculated.", "eV": {"r²SCAN+rVV10": 1.49, "HSE06-D3(BJ)": 1.56, "rev-vdW-DF2": 1.47, "RPBE": 1.55, "ωB97M-V": 1.77}, "agreement": "The slab's 4 methods with dispersion span 0.30 eV, or 20% of r²SCAN+rVV10's value.", "zero_point_term_to_add_eV": {"r²SCAN+rVV10": -0.08}}, {"quantity": "reverse barrier", "definition": "The energy of the saddle less that of the path's end.", "eV": {"r²SCAN+rVV10": 1.8, "HSE06-D3(BJ)": 1.86, "rev-vdW-DF2": 1.81, "RPBE": 1.94, "ωB97M-V": 2.04}, "agreement": "The slab's 4 methods with dispersion span 0.24 eV, or 13% of r²SCAN+rVV10's value.", "zero_point_term_to_add_eV": {"r²SCAN+rVV10": -0.17}}, {"quantity": "reaction energy", "definition": "The energy of the products apart less that of the surface before the step. It's negative where the step releases energy. The surface after is the lowest of 2 relaxed forms.", "eV": {"r²SCAN+rVV10": -0.12, "HSE06-D3(BJ)": -0.09, "rev-vdW-DF2": -0.2, "RPBE": -0.49, "ωB97M-V": -0.06}, "agreement": "The slab's 4 methods with dispersion agree on the sign, and span 0.14 eV, or 117% of r²SCAN+rVV10's value. RPBE, without dispersion, has the same sign as r²SCAN+rVV10.", "zero_point_term_to_add_eV": {"r²SCAN+rVV10": 0.07}}, {"quantity": "reaction energy before anything leaves", "definition": "The energy of the path's end less that of the surface before the step.", "eV": {"r²SCAN+rVV10": -0.31, "HSE06-D3(BJ)": -0.3, "rev-vdW-DF2": -0.34, "RPBE": -0.39, "ωB97M-V": -0.28}, "agreement": "The slab's 4 methods with dispersion agree on the sign, and span 0.06 eV, or 19% of r²SCAN+rVV10's value. RPBE, without dispersion, has the same sign as r²SCAN+rVV10.", "zero_point_term_to_add_eV": {"r²SCAN+rVV10": 0.09}}, {"quantity": "desorption energy of what leaves", "definition": "The energy of the products apart less that of the path's end. It includes the surface's relaxation afterwards, and no barrier to it was searched for.", "eV": {"r²SCAN+rVV10": 0.19, "HSE06-D3(BJ)": 0.21, "rev-vdW-DF2": 0.14, "RPBE": -0.1, "ωB97M-V": 0.22}, "agreement": "The slab's 4 methods with dispersion agree on the sign, and span 0.08 eV, or 42% of r²SCAN+rVV10's value. RPBE, without dispersion, has the opposite sign to r²SCAN+rVV10.", "zero_point_term_to_add_eV": {"r²SCAN+rVV10": -0.02}}], "rate_constants": {"about": "log₁₀ of rates in s⁻¹ over one saddle at one site, by harmonic transition-state theory. Each takes its method's energies, and r²SCAN+rVV10's quantum vibrations of the atoms that the zero-point terms cover, with those under 50 cm⁻¹ raised to that. The spread is that of the methods with dispersion. It isn't the whole error, since tunnelling, other paths, anharmonic motion and the other atoms' entropy are left out. None is given where a barrier is too low for the theory, or from a molecule that the method binds by under 3kT. They haven't been checked against measurements, and aren't rates of growth or etching.", "tables": [{"of": "From the surface before the step over the saddle.", "rates": [{"celsius": 400, "log10_per_second": {"r²SCAN+rVV10": 2.0, "HSE06-D3(BJ)": 1.4, "rev-vdW-DF2": 2.1, "RPBE": 1.5, "ωB97M-V": -0.1}, "spread_in_decades": 2.2}, {"celsius": 550, "log10_per_second": {"r²SCAN+rVV10": 3.9, "HSE06-D3(BJ)": 3.5, "rev-vdW-DF2": 4.0, "RPBE": 3.5, "ωB97M-V": 2.2}, "spread_in_decades": 1.8}, {"celsius": 700, "log10_per_second": {"r²SCAN+rVV10": 5.3, "HSE06-D3(BJ)": 4.9, "rev-vdW-DF2": 5.4, "RPBE": 4.9, "ωB97M-V": 3.8}, "spread_in_decades": 1.6}]}, {"of": "Backwards from the path's end over the saddle. The molecule can desorb instead, so this doesn't rank gases by how readily they react.", "rates": [{"celsius": 400, "log10_per_second": {"r²SCAN+rVV10": null, "HSE06-D3(BJ)": -1.1, "rev-vdW-DF2": null, "RPBE": null, "ωB97M-V": -2.5}}]}]}, "states": {"about": "All of these are r²SCAN+rVV10's, unless a key names another method. An atom's number is its place in the cell, and a bonded neighbour is any atom within about 1.3 times the sum of the covalent radii, which at a saddle can be a mere contact. Energies count from the surface before the step, with any arriving gas far away. An imaginary wavenumber is from DFT's curvature along a direction that the optimiser's model gave, so its size is a lower limit. A slab's gap and edges are those of the whole thin slab at its k-points, surface states and underside included, so they aren't the material's own. Those points omit Γ, so they can overstate even the slab's gap, and serve only to compare states. Where a molecule has no bound empty level, its LUMO is a state of its box. The dipole is the whole cell's, and is positive where its positive end is on top.", "in_order": [{"state": "the surface before the step", "is": "a minimum", "energy_eV": 0.0, "lengths_Å": {"C126–H125": 3.98, "In2–C126": 2.19, "P3–H125": 1.42}, "bonded_neighbours_Å": {"In2": "C126 2.19, P3 2.72, In11 2.84, In10 2.84", "P3": "H125 1.42, In15 2.60, In14 2.60, In2 2.72", "H125": "P3 1.42", "C126": "H132 1.09, H131 1.09, C127 1.52, In2 2.19"}, "bader_charges_e": {"In2": 0.65, "P3": -0.14, "H125": -0.5, "C126": -0.29}, "gap_eV": {"r²SCAN+rVV10": 1.34, "HSE06-D3(BJ)": 1.67}, "band_edges_from_the_vacuum_eV": {"r²SCAN+rVV10": {"highest_filled": -4.61, "lowest_empty": -3.27}, "HSE06-D3(BJ)": {"highest_filled": -4.73, "lowest_empty": -3.06}}, "dipole_e_Å": 0.35}, {"state": "the path's start", "is": "a minimum", "energy_eV": 0.41, "lengths_Å": {"C126–H125": 3.19, "In2–C126": 2.18, "P3–H125": 1.44}, "other_bonds_since_the_reactants": "In2–P3 parted"}, {"state": "the saddle", "is": "a saddle", "energy_eV": 1.49, "lengths_Å": {"C126–H125": 1.59, "In2–C126": 2.4, "P3–H125": 1.66}, "angles_deg": {"In2–C126–H125": 57, "P3–H125–C126": 173}, "imaginary_wavenumber_per_cm": 1174, "bonded_neighbours_Å": {"In2": "H125 2.03, C126 2.40, P3 2.79, In11 2.81, In10 2.82", "P3": "H125 1.66, In15 2.55, In14 2.56, In2 2.79", "H125": "P3 1.66, In2 2.03", "C126": "H131 1.09, H132 1.10, C127 1.52, In2 2.40"}, "bader_charges_e": {"In2": 0.56, "P3": -0.79, "H125": 0.08, "C126": -0.32}, "gap_eV": {"r²SCAN+rVV10": 1.38, "HSE06-D3(BJ)": 1.72}, "dipole_e_Å": 0.36}, {"state": "the path's end", "is": "a minimum", "energy_eV": -0.31, "lengths_Å": {"C126–H125": 1.09, "In2–C126": 3.25, "P3–H125": 3.4}, "bonded_neighbours_Å": {"In2": "P3 2.57, In10 2.82, In11 2.82", "P3": "In15 2.56, In14 2.56, In2 2.57", "H125": "C126 1.09", "C126": "H131 1.09, H125 1.09, H132 1.10, C127 1.52"}, "bader_charges_e": {"In2": 0.48, "P3": -0.82, "H125": -0.02, "C126": 0.03}, "gap_eV": {"r²SCAN+rVV10": 1.38, "HSE06-D3(BJ)": 1.71}, "dipole_e_Å": 0.39}, {"state": "the surface after the step", "is": "a minimum", "bonded_neighbours_Å": {"In2": "P3 2.56, In11 2.82, In10 2.82", "P3": "In14 2.56, In15 2.56, In2 2.56"}, "bader_charges_e": {"In2": 0.45, "P3": -0.83}, "gap_eV": {"r²SCAN+rVV10": 1.38, "HSE06-D3(BJ)": 1.7}, "band_edges_from_the_vacuum_eV": {"r²SCAN+rVV10": {"highest_filled": -4.67, "lowest_empty": -3.29}, "HSE06-D3(BJ)": {"highest_filled": -4.77, "lowest_empty": -3.07}}, "dipole_e_Å": 0.25}, {"state": "the leaving gas", "is": "a molecule of C₂H₆", "lengths_Å": {"C126–H125": 1.09}, "bonded_neighbours_Å": {"H125": "C126 1.09", "C126": "H132 1.09, H131 1.09, H125 1.09, C127 1.52"}, "bader_charges_e": {"H125": -0.02, "C126": 0.06}, "homo_lumo_gap_eV": {"r²SCAN+rVV10": 8.37, "HSE06-D3(BJ)": 8.77}}]}, "structures": {"about": "Positions in Å of the reacting groups and the atoms that hold them, with the vacuum along +z. The slab is periodic in its plane, so two bonded atoms may be printed a cell apart. The minima and saddles are r²SCAN+rVV10's.", "the path's start": "In2 8.37 6.41 16.11; P3 8.40 10.35 15.83; In10 6.12 6.22 14.42; In11 10.64 6.27 14.42; In14 6.45 10.39 14.15; In15 10.35 10.37 14.15; H125 8.38 8.92 15.88; C126 8.52 6.79 18.25; C127 9.85 7.41 18.65; H128 9.91 7.59 19.72; H129 10.69 6.77 18.38; H130 10.01 8.37 18.15; H131 7.68 7.43 18.52; H132 8.36 5.83 18.75", "the saddle": "In2 8.39 7.20 15.76; P3 8.39 9.99 15.71; In10 6.08 6.30 14.43; In11 10.70 6.33 14.42; In14 6.38 10.32 14.17; In15 10.40 10.30 14.16; H125 8.39 8.86 16.93; C126 8.58 7.78 18.08; C127 10.00 8.12 18.51; H128 10.12 8.09 19.59; H129 10.72 7.42 18.08; H130 10.28 9.12 18.18; H131 7.83 8.40 18.59; H132 8.32 6.75 18.34", "the path's end": "In2 8.38 7.43 15.50; P3 8.39 9.98 15.83; In10 6.03 6.27 14.45; In11 10.73 6.30 14.43; In14 6.48 10.34 14.17; In15 10.31 10.32 14.16; H125 8.09 7.72 18.36; C126 8.88 7.03 18.68; C127 10.22 7.74 18.81; H128 11.00 7.05 19.14; H129 10.53 8.17 17.85; H130 10.16 8.56 19.53; H131 8.55 6.60 19.63; H132 8.93 6.20 17.97"}, "notes_on_the_results": {"doubts": ["As relaxed, the path's start differs from the surface as it was built and described: it has lost 1 In–P bond.", "The path's start lies 0.41 eV above the surface before the step. No path up to it was converged, so a higher saddle may lie there."]}, "run_times": ["relaxations with the learned potential PET-MAD and D3(BJ) (132 atoms): 54 s on 8 vCPUs (Intel Xeon).", "search for the step's paths with the learned potential PET-MAD and D3(BJ) (132 atoms): 2,522 s on 16 vCPUs (AMD EPYC).", "r²SCAN+rVV10 relaxation in our DFT code, with the learned potential PET-MAD choosing the steps, 3 runs (124 to 132 atoms): 85 to 903 s each on 16 vCPUs (AMD EPYC, Intel Xeon).", "r²SCAN+rVV10 single point in our DFT code, with a search for lower electronic states, 7 runs (124 to 132 atoms): 177 to 996 s each on 16 vCPUs (AMD EPYC, Intel Xeon, Intel Xeon 6975P-C).", "r²SCAN+rVV10 search for saddles and their ends in our DFT code, with the learned potential PET-MAD choosing the steps (132 atoms): 1,207 s on 16 vCPUs (AMD EPYC).", "r²SCAN+rVV10 relaxation of a molecule in our DFT code, with the learned potential PET-MAD choosing the steps (8 atoms): 53 s on 8 vCPUs (Intel Xeon).", "r²SCAN+rVV10 single point of a molecule in our DFT code, with a search for lower electronic states (8 atoms): 25 s on 8 vCPUs (Intel Xeon).", "rev-vdW-DF2 single point of a molecule in our DFT code, with a search for lower electronic states (8 atoms): 20 s on 8 vCPUs (Intel Xeon).", "RPBE single point of a molecule in our DFT code, with a search for lower electronic states (8 atoms): 9 s on 8 vCPUs (Intel Xeon).", "HSE06-D3(BJ) single point of a molecule in our DFT code, with a search for lower electronic states (8 atoms): 22 s on 8 vCPUs (Intel Xeon).", "ωB97M-V single point of a molecule in our DFT code, with a search for lower electronic states (8 atoms): 54 s on 8 vCPUs (Intel Xeon).", "rev-vdW-DF2 single point in our DFT code, with a search for lower electronic states (132 atoms): 387 s on 16 vCPUs (Intel Xeon).", "RPBE single point in our DFT code, with a search for lower electronic states (132 atoms): 270 s on 16 vCPUs (Intel Xeon).", "HSE06-D3(BJ) single point in our DFT code, with a search for lower electronic states (132 atoms): 43 s on one H100.", "ωB97M-V single point in our DFT code, with a search for lower electronic states (132 atoms): 118 s on one H100.", "rev-vdW-DF2 single points on 3 structures in our DFT code, with a search for lower electronic states (132 atoms): 460 s on 16 vCPUs (AMD EPYC).", "RPBE single points on 3 structures in our DFT code, with a search for lower electronic states (132 atoms): 280 s on 16 vCPUs (AMD EPYC).", "HSE06-D3(BJ) single points on 3 structures in our DFT code, with a search for lower electronic states (132 atoms): 119 s on one H100.", "ωB97M-V single points on 3 structures in our DFT code, with a search for lower electronic states (132 atoms): 342 s on one H100.", "r²SCAN+rVV10 force constants by finite differences in our DFT code, 4 runs (124 to 132 atoms): 1,506 to 4,135 s each on 16 vCPUs (AMD EPYC, Intel Xeon).", "r²SCAN+rVV10 force constants by finite differences in our DFT code (8 atoms): 148 s on 8 vCPUs (Intel Xeon)."]}